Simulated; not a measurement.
{"formula": "Rb2CdZn2O4", "space_group": "C2/m", "property": "refractive index and optical absorption", "method": {"name": "r²SCAN by independent particles, moved to HSE06's gap, without excitons, local fields, phonons or spin–orbit coupling", "program": "dft", "known_error": "In our tests on 54 crystals with direct gaps over 1.2 eV, it missed the refractive index measured below the gap by 3% on average, while Abbe numbers were about a quarter too high, and absorption near the edge was often only half the measured."}, "notes": ["The onsets share the error of HSE06's gap. In our tests on 31 oxides and halides of Zn, Cd, Ga, In, Ge, Sn or Sb, HSE06's gap was nearly always narrower than the measured one, by 0.55 eV on average.", "The remaining notes are on the crystal's structure and ground state.", "The gap of an oxide of Zn, Cd, In or tetravalent Sn in r²SCAN is often half the real one."], "values": {"refractive_index_at_long_wavelengths": 1.88, "electronic_permittivity": 3.55, "refractive_index_at_589_nm": 1.94, "refractive_index_at_589_nm_by_polarisation": {"perpendicular to the ab plane": 1.89, "along a": 1.96, "along b": 1.98}, "birefringence_at_long_wavelengths": 0.071, "birefringence_at_589_nm": 0.086, "abbe_number": null, "onset_of_direct_absorption_at_1_per_μm_eV": 3.22, "onset_above_band_gap_eV": 0.63, "onset_of_direct_absorption_at_10_per_μm_eV": 3.93, "direct_absorption_at_589_nm_per_μm": 0, "efficiency_of_an_ideal_solar_cell_0.5_μm_thick_by_direct_absorption_percent": 2.9}, "structure": {"cell": {"a": 13.864, "b": 3.394, "c": 6.435, "beta": 107.38}, "sites": [["Rb", "4i", 0.1257, 0, 0.5286], ["Cd", "2a", 0, 0, 0], ["Zn", "4i", 0.3276, 0, 1.0019], ["O", "4i", 0.2152, 0, 0.1601], ["O", "4i", 0.464, 0, 0.2006]], "relaxed_in": "r²SCAN", "starting_structure": "a calculated one from the Alexandria database"}, "ground_state": {"method": "r²SCAN", "program": "dft", "energy_above_hull_meV_per_atom": 13, "magnetic_order": "none"}, "notes_on_the_results": {"notes": ["Every transition is moved up by 0.91 eV, which makes the least direct gap 2.62 eV, as in HSE06. The band gap in HSE06 is 2.59 eV, and without phonons nothing is absorbed between the two.", "The transition across r²SCAN's least direct gap, at Γ, is forbidden or nearly so: its Kane energy 2|p|²/m is under 0.01 eV. The first transition at that point whose mean Kane energy is 1 eV or more lies 0.57 eV higher.", "Direct absorption that is under 1 per μm, but can still matter in a thick piece, begins at the least direct gap of 2.62 eV.", "Some polarisation reaches 1 per μm at 3.20 eV, and at 3.40 eV all of them do, a spread of 0.20 eV. The first polarisation lies at 29° from c and the last at 22° from a, 79° apart.", "Up to 10 eV, the mean ε₂, smoothed by 0.1 eV, has a peak of 3.2 at 7.4 eV.", "The mean index rises by 0.0539 from 656 to 486 nm, for an Abbe number of 17.5, which doesn't count, since the crystal absorbs at or near those wavelengths.", "Sunlight (AM1.5G) offers 5.1 mA/cm² above the band gap of 2.59 eV, of which a film 500 nm thick on a mirror, with no reflection at its front, absorbs 1.4. With only the radiative loss of a perfect absorber with that gap, a film's efficiency would be 2.9%."]}, "run_times": {"this_property": ["HSE06 single point with band energies (9 atoms, 80 k-points, bands at 2 k-points): 28 s on 16 vCPUs (Intel Xeon).", "r²SCAN single point with independent-particle optics (9 atoms, 135 k-points, 74 bands, k·p interpolation between the k-points): 60 s on 4 vCPUs (Intel Xeon).", "r²SCAN single point with independent-particle optics (9 atoms, 135 k-points, 1 k-point for the optics, 14 empty bands): 16 s on 4 vCPUs (Intel Xeon).", "Together these used 13 vCPU-minutes."]}}